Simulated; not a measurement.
{"formula": "Ti4PN3", "space_group": "P6_3/mmc", "property": "band gap", "method": {"name": "HSE06, without phonons or spin–orbit coupling", "program": "dft", "known_error": "In our tests HSE06 closed several narrow gaps, of up to 0.3 eV, and an optical one of 0.75 eV. A zero can also be false where the real crystal has a lower symmetry."}, "notes": ["The calculation keeps the crystal's symmetry, so it could miss a gap that needs orbitals or charges to order, or atoms to pair."], "structure": {"cell": {"a": 3.06, "c": 21.176}, "sites": [["Ti", "4e", 0, 0, 0.1679], ["Ti", "4f", "1/3", "2/3", 0.0588], ["P", "2c", "1/3", "2/3", 0.25], ["N", "2a", 0, 0, 0], ["N", "4f", "1/3", "2/3", 0.6135]], "relaxed_in": "r²SCAN", "starting_structure": "a calculated one from the Open Quantum Materials Database"}, "values": {"band_gap_eV": 0.0}, "ground_state": {"method": "r²SCAN", "program": "dft", "energy_above_hull_meV_per_atom": 54, "band_gap_eV": 0.0, "magnetic_order": "none"}, "run_times": {"this_property": ["HSE06 single point with band energies (16 atoms, 162 k-points, bands at 7 k-points): 42 s on 16 vCPUs (AMD EPYC).", "HSE06 single point (16 atoms, 162 k-points): 15 s on 16 vCPUs (AMD EPYC).", "Together these used 15 vCPU-minutes."]}}